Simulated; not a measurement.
{"formula": "SrMg30CrO32", "space_group": "P4/mmm", "property": "effective masses", "method": {"name": "r²SCAN+U without spin–orbit coupling or phonons, as the bare bands' conductivity masses, averaged over each edge's carriers at 300 K", "program": "The DFT code and BoltzTraP2 26.3.1"}, "notes": ["A carrier's mass is the harmonic mean over directions.", "The distance to the next band is the least at one k-point, among the states within 0.1 eV of the edge.", "A density-of-states mass is that of one band with both spins which would hold as many carriers.", "The moments are held in their order, which a real crystal may have lost at 300 K. Another order, even of nearly the same energy, can halve or double a heavy mass.", "Values are capped at 50 mₑ. A heavier mass is only rough, and the interpolation's noise can make it far too light.", "The calculated cell is nearly 32 copies of a smaller one. That folds the bands, so the next band can be the same one, brought from another wavevector.", "These masses can depend strongly on the U, and with the same U two codes differed by a quarter in one of our tests. Real carriers in such a crystal may hop as small polarons, which are left out.", "The remaining notes are on the crystal's structure and ground state.", "In our tests on oxides, the gap in r²SCAN with a U missed measured ones by 0.5 eV on average, and was about as often too wide as too narrow.", "r²SCAN+U can choose the wrong magnetic order, or give one to a crystal that really has none."], "caution": "Some of these results are doubtful; see the notes after them.", "structure": {"cell": {"a": 8.523, "c": 8.484}, "sites": [["Sr", "1a", 0, 0, 0], ["Mg", "1c", 0.5, 0.5, 0], ["Mg", "1d", 0.5, 0.5, 0.5], ["Mg", "2e", 0, 0.5, 0.5], ["Mg", "2f", 0, 0.5, 0], ["Mg", "4j", 0.2552, 0.2552, 0], ["Mg", "4k", 0.251, 0.251, 0.5], ["Mg", "8s", 0.2569, 0, 0.2549], ["Mg", "8t", 0.2508, 0.5, 0.2507], ["Cr", "1b", 0, 0, 0.5], ["O", "2g", 0, 0, 0.2691], ["O", "2h", 0.5, 0.5, 0.2506], ["O", "4i", 0, 0.5, 0.2523], ["O", "4l", 0.2703, 0, 0], ["O", "4m", 0.2615, 0, 0.5], ["O", "4n", 0.2539, 0.5, 0], ["O", "4o", 0.2521, 0.5, 0.5], ["O", "8r", 0.2496, 0.2496, 0.2499]], "relaxed_in": "r²SCAN+U (U = 1 eV on Cr)", "starting_structure": "a calculated one from the Materials Project"}, "values": {"electron_mass_mₑ": 0.42, "electron_masses_by_direction_mₑ": {"in the ab plane": 0.4, "along c": 0.46}, "electron_density_of_states_mass_mₑ": 0.26, "effective_density_of_conduction_states_at_300_K_per_cm3": 3.3e+18, "distance_to_the_next_conduction_band_of_its_spin_eV": 0.67, "distance_to_the_conduction_bottom_of_the_other_spin_eV": 0.12, "hole_mass_mₑ": 43, "hole_masses_by_direction_mₑ": {"in the ab plane": 29, "along c": "over 50"}, "hole_density_of_states_mass_mₑ": 8.0, "effective_density_of_valence_states_at_300_K_per_cm3": 5.7e+20, "distance_to_the_next_valence_band_of_its_spin_eV": 1.42, "distance_to_the_valence_top_of_the_other_spin_eV": "over 3"}, "ground_state": {"method": "r²SCAN+U", "program": "dft", "energy_above_hull_meV_per_atom": 59, "magnetic_order": "ferromagnetic", "kind_of_order_is_decided_in_this_method": false}, "notes_on_the_results": {"notes": ["Holes: 28.9 mₑ in the ab plane and 19000 along c, with a harmonic mean of 43.4. Their density-of-states mass, that of one band with both spins which would hold as many carriers as all their valleys do, is 8.02 mₑ. At the edge's own wavevector, the next band of its spin lies 1.47 eV lower. Among the states within 0.1 eV of the edge, that vertical distance falls to about 1.42 eV. The other spin's edge lies about 3.95 eV lower.", "The gap of these bands, 1.34 eV, is well under HSE06's, 2.43, but HSE06 can overstate the gaps of such compounds, so either may be the nearer.", "The remaining notes are on the crystal's structure and ground state.", "The lowest calculated mixture of competing phases rests on the fitted energy of Cr, with which that metal's compounds are usually off by 0.1 eV for each of its atoms, and seldom by over 0.3. Alloys and other metal-rich compounds of Cr are left out in r²SCAN+U, and one of them might lower the mixture.", "The magnetic order is undecided, since the lowest states are too close to rank with confidence. The spins lie 8.5 Å or more apart and hardly couple, so they would be paramagnetic at all but the lowest temperatures.", "The gap depends on the order: in r²SCAN+U and on the same k-points, another state, with opposed spins and no net moment, has a gap that is 0.05 eV wider."], "on_the_method": {"known_error": "We have no test on magnets or on bands as narrow as its holes', whose masses depend strongly on the functional and the U, and whose real carriers often hop as small polarons."}}, "run_times": {"this_property": ["r²SCAN+U single point with band energies, 6 runs (64 atoms, 72 k-points, spin-polarised): from 67 s (bands at 18 k-points) to 12 min (bands at 320 k-points) on 16 vCPUs (Intel Xeon), summing to 31 min.", "BoltzTraP2, band interpolation and Boltzmann transport (64 atoms, 3 bands, 103 irreducible k-points): 2 s on 4 vCPUs (AMD EPYC).", "Together these used 8.2 vCPU-hours."]}}